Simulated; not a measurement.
{"formula": "C9H21Bi", "space_group": "Pc", "property": "effective masses", "method": {"name": "r²SCAN+rVV10 without spin–orbit coupling or phonons, as the bare bands' conductivity masses, averaged over each edge's carriers at 300 K", "program": "The DFT code and BoltzTraP2 26.3.1"}, "notes": ["A carrier's mass is the harmonic mean over directions.", "The distance to the next band is the least at one k-point, among the states within 0.1 eV of the edge.", "Spin–orbit coupling on its heavy atoms can change the masses markedly.", "Values are capped at 50 mₑ. A heavier mass is only rough, and the interpolation's noise can make it far too light.", "Coordinates of k are in the reciprocal axes of the conventional cell.", "The remaining notes are on the crystal's structure and ground state.", "Without spin–orbit coupling, the gap in r²SCAN+rVV10 of a compound of Pb, Bi or Po can be far wider than the real one, as it is in PbTe and Bi₂Te₃.", "With spin–orbit coupling a gap in r²SCAN+rVV10 is usually too narrow, so it needn't be nearer the real one than the gap without."], "caution": "Some of these results are doubtful; see the notes after them.", "structure": {"cell": {"a": 7.551, "b": 9.792, "c": 8.753, "beta": 124.12}, "sites": [["C", "2a", 0, 0.0102, 0], ["C", "2a", 0.0067, 0.2135, 0.6417], ["C", "2a", 0.1377, 0.0919, 0.6524], ["C", "2a", 0.1968, 0.4235, 0.4152], ["C", "2a", 0.2449, 0.2799, 0.3831], ["C", "2a", 0.3709, 0.2826, 0.2956], ["C", "2a", 0.5467, 0.3205, 0.8531], ["C", "2a", 0.5899, 0.2674, 0.034], ["C", "2a", 0.7428, 0.3872, 0.8775], ["Bi", "2a", 0.429, 0.1452, 0.6436], ["H", "2a", 0.1062, 0.4258, 0.4778], ["H", "2a", 0.0882, 0.1014, 0.0078], ["H", "2a", 0.1016, 0.2893, 0.7493], ["H", "2a", 0.0953, 0.2235, 0.294], ["H", "2a", 0.1028, 0.4787, 0.2836], ["H", "2a", 0.2119, 0.042, 0.7871], ["H", "2a", 0.2804, 0.3342, 0.1611], ["H", "2a", 0.3439, 0.4818, 0.5043], ["H", "2a", 0.4121, 0.1804, 0.2744], ["H", "2a", 0.4139, 0.393, 0.7909], ["H", "2a", 0.4473, 0.2235, 0.0176], ["H", "2a", 0.5212, 0.3388, 0.3818], ["H", "2a", 0.6468, 0.3494, 0.137], ["H", "2a", 0.7145, 0.4228, 0.7471], ["H", "2a", 0.7135, 0.1883, 0.094], ["H", "2a", 0.7935, 0.4761, 0.9697], ["H", "2a", 0.8785, 0.3167, 0.9394], ["H", "2a", 0.865, 0.0434, 0.0057], ["H", "2a", 0.9296, 0.2643, 0.5077], ["H", "2a", 0.8778, 0.1799, 0.6562], ["H", "2a", 0.9302, 0.0352, 0.3633]], "relaxed_in": "r²SCAN+rVV10", "starting_structure": "a measured one from the Crystallography Open Database"}, "values": {"electron_mass_mₑ": 1.5, "electron_masses_by_direction_mₑ": {"at 12° from a": 0.61, "at 12° from the normal to the ab plane": 2.9, "along b": "over 50"}, "electron_density_of_states_mass_mₑ": 3.0, "effective_density_of_conduction_states_at_300_K_per_cm3": 1.3e+20, "conduction_bottom_at": "zone-boundary point k = (0, 0.5, 0)", "distance_to_the_next_conduction_band_eV": 0.12, "hole_mass_mₑ": 3.0, "hole_masses_by_direction_mₑ": {"at 3° from a": 1.1, "along b": 18, "at 3° from the normal to the ab plane": 19}, "hole_density_of_states_mass_mₑ": 6.8, "effective_density_of_valence_states_at_300_K_per_cm3": 4.5e+20, "valence_top_at": "near k = (0.07, 0.5, 0.19)", "distance_to_the_next_valence_band_eV": 0.0}, "ground_state": {"method": "r²SCAN+rVV10", "program": "dft", "energy_above_hull_meV_per_atom": 105, "magnetic_order": "none"}, "notes_on_the_results": {"notes": ["Electrons, whose edge lies at the zone-boundary point k = (0, 0.5, 0): 0.61 mₑ at 12° from a, 2.88 at 12° from the normal to the ab plane and 220 along b, with a harmonic mean of 1.50. Their density-of-states mass, with all bands and valleys, is 2.98 mₑ. At the edge's own wavevector, the next band lies 0.23 eV higher. Among the states within 0.1 eV of the edge, that vertical distance falls to about 0.12 eV.", "The valence band comes within 0.02 eV of its top at the zone-boundary point k = (0, 0.5, 0) too.", "The remaining notes are on the crystal's structure and ground state.", "Its volume ends 6% smaller than in the measured structure from which it began. The calculation leaves out thermal and zero-point expansion."], "on_the_method": {"known_error": "We have no test on crystals of molecules or on bands as narrow as its holes', whose masses depend strongly on the functional, and whose real carriers often hop as small polarons."}}, "run_times": {"this_property": ["r²SCAN+rVV10 single point with band energies, 7 runs (62 atoms, 20 k-points): from 13 s (bands at 2 k-points) to 2.8 min (bands at 320 k-points) on 16 vCPUs (Intel Xeon), summing to 7.9 min.", "BoltzTraP2, band interpolation and Boltzmann transport (62 atoms, 6 bands, 557 irreducible k-points): 15 s on 4 vCPUs (Intel Xeon).", "Together these used 2.1 vCPU-hours."]}}